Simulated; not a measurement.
{"formula": "La8CoAg2", "space_group": "C2/m", "property": "electric field gradients and quadrupole couplings", "method": {"name": "r²SCAN", "program": "dft", "known_error": "In our tests on 74 crystals, none a known magnet or with a U, 83 quadrupole couplings lay typically 10% from the measured ones, but small ones can be far off, and in four salts with nearly degenerate d orbitals Fe's Mössbauer splittings were mostly 1.6 to 3 times too large."}, "notes": ["The gradients are for atoms at rest. Vzz is the tensor's principal value of largest size. A coupling is the size of eQVzz/h, for the isotope's tabulated quadrupole moment Q (Stone, IAEA, INDC(NDS)-0833, 2021). A site's number counts its element's sites in the structure's order.", "The gradients are those of the magnetic state, whose order, uneven filling of the orbitals or slight distortion can give a site a gradient or an asymmetry that the structure's symmetry forbids. Where it makes a site's atoms differ, the largest is given. An NQR line leaves out the hyperfine field of that order, which would split it.", "The remaining notes are on the crystal's structure and ground state.", "r²SCAN puts the magnetic metals Cr, Fe and Co too low in energy beside many of their compounds, so one that has been made can seem unstable, most of all where that element is among its competing phases.", "r²SCAN can give a metal moments that are too large, or that the real one lacks, and can choose the wrong order."], "caution": "Some of these results are doubtful; see the notes after them.", "values": {"sites": {"La1": {"Vzz_1e21_V_per_m2": -5.17, "asymmetry": 0.99, "isotope": "139La", "quadrupole_coupling_size_MHz": 25.8, "highest_NQR_line_MHz": 4.93}, "La2": {"Vzz_1e21_V_per_m2": -11.9, "asymmetry": 0.29, "isotope": "139La", "quadrupole_coupling_size_MHz": 59.1, "highest_NQR_line_MHz": 12.6}, "La3": {"Vzz_1e21_V_per_m2": 9.08, "asymmetry": 0.38, "isotope": "139La", "quadrupole_coupling_size_MHz": 45.2, "highest_NQR_line_MHz": 9.55}, "La4": {"Vzz_1e21_V_per_m2": -4.49, "asymmetry": 0.97, "isotope": "139La", "quadrupole_coupling_size_MHz": 22.4, "highest_NQR_line_MHz": 4.31}, "Co": {"Vzz_1e21_V_per_m2": -1.12, "asymmetry": 0.56, "Vzz_axis": "along b", "isotope": "59Co", "quadrupole_coupling_size_MHz": 11.4, "highest_NQR_line_MHz": 2.35}, "Ag": {"Vzz_1e21_V_per_m2": 8.39, "asymmetry": 0.52}}}, "structure": {"cell": {"a": 19.392, "b": 5.356, "c": 7.068, "beta": 113.38}, "sites": [["La", "4i", 0.0871, 0, 0.7213], ["La", "4i", 0.1643, 0, 0.3236], ["La", "4i", 0.2976, 0, 0.9156], ["La", "4i", 0.4808, 0, 0.7621], ["Co", "2a", 0, 0, 0], ["Ag", "4i", 0.33, 0, 0.3866]], "relaxed_in": "r²SCAN", "starting_structure": "a calculated one from the Alexandria database"}, "ground_state": {"method": "r²SCAN", "program": "dft", "energy_above_hull_meV_per_atom": 37, "magnetic_order": "antiferromagnetic"}, "notes_on_the_results": {"notes": ["By Löwdin's projections, Co's d orbitals hold 7.75 electrons, and dxy + dx²−y² − (dxz + dyz)/2 − dz² is −0.04, with z along the axis of Vzz. These counts move charge from anions to cations, so they compare only between sites with like neighbours, and to about 0.03 electron. A positive imbalance makes Vzz more positive, but uneven p orbitals, which aren't counted, often outweigh it.", "At La1, La2, La3, La4 and Ag, a coarser mesh of k-points may change the gradient by up to a quarter, or by 0.04 × 10²¹ V/m² where it is small.", "Where the asymmetry is near 1, Vzz's sign and axis say little."]}, "run_times": {"this_property": ["r²SCAN single point with electric field gradients, 2 runs (22 atoms, spin-polarised): 4.5 min (140 k-points) and 8.4 min (288 k-points) on 16 vCPUs (Intel Xeon).", "r²SCAN single point (22 atoms, 168 k-points, spin-polarised): 9.7 min on 16 vCPUs (Intel Xeon).", "Together these used 6.0 vCPU-hours."]}}